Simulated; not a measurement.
{"formula": "K2GeO3", "space_group": "Cmc2_1", "property": "orbital make-up of the electronic states", "method": {"name": "r²SCAN, with Löwdin's projections of the states", "program": "our DFT code", "known_error": "In our tests on 61 crystals, our DFT code and VASP agreed within 0.05 eV on a centre and 1 point on a share nine times in ten, but another choice of orbitals often changes a share by 10 to 60% of itself, and typically moves a centre by 0.1 eV, or by 0.3 for an early metal's d and 0.7 for a metal's p."}, "notes": ["Our DFT code projects the states on free atoms' orbitals, made orthogonal by Löwdin's method, and our own script averages over energy, so counts and shares are approximate.", "A shell's centre is the mean energy of the middle 80% of its filled states, over all its element's atoms, and its marks are the means around their 10% and 90% points. Its count includes its share of the bonds, so a formally empty shell has one too.", "What a shell has below the lowest energy that is counted, as in the 2s bands of N, O and F, is left out, so its count can be short.", "Energies are from the valence-band top, and states are counted down to −12 eV, or −17 for K 3p and Ge 4s. A shell may have gaps between its marks, so its centre is a mean and needn't be a level. Weight in a distant band can pull a mark far out, and the centre too.", "The shares of the highest filled and the lowest empty state are means over any states that are degenerate with them. Those within 0.3 eV can differ, since a flatter band nearby can outweigh that state.", "The remaining notes are on the crystal's structure and ground state.", "The gap in r²SCAN is typically 20 to 30% too narrow, by our tests."], "caution": "Some of these results are doubtful; see the notes after them.", "structure": {"cell": {"a": 11.909, "b": 6.827, "c": 5.332}, "sites": [["K", "8b", 0.1621, 0.1634, 0], ["Ge", "4a", 0, 0.35, 0.4656], ["O", "4a", 0, 0.422, 0.1354], ["O", "8b", 0.1241, 0.224, 0.5101]], "relaxed_in": "r²SCAN", "starting_structure": "a calculated one, made by putting other elements into a structure from the Materials Project or the Crystallography Open Database and relaxing it with the learned potential PET-OMat"}, "values": {"filled_shells": {"K 3p": {"electrons_per_atom": 6.0, "centre_eV": -11.63, "lower_mark_eV": -11.8, "upper_mark_eV": -11.4}, "Ge 4s": {"electrons_per_atom": 0.6, "centre_eV": -6.52, "lower_mark_eV": -11.5, "upper_mark_eV": -3.8}, "Ge 4p": {"electrons_per_atom": 1.0, "centre_eV": -3.23, "lower_mark_eV": -6.1, "upper_mark_eV": -1.3}, "O 2p": {"electrons_per_atom": 5.2, "centre_eV": -1.47, "lower_mark_eV": -4.7, "upper_mark_eV": -0.1}}, "shares_within_0.3_eV_of_the_valence_band_top_percent": {"O 2p": 97, "the rest": 3}, "shares_within_0.3_eV_of_the_conduction_band_bottom_percent": {"O 2p": 9, "Ge 4s": 8, "Ge 4p": 1, "the rest": 82}, "shares_of_the_highest_filled_state_percent": {"O 2p": 97, "the rest": 3}, "shares_of_the_lowest_empty_state_percent": {"Ge 4s": 8, "O 2p": 7, "the rest": 85}}, "ground_state": {"method": "r²SCAN", "program": "our DFT code", "energy_above_hull_meV_per_atom": 15, "magnetic_order": "none"}, "notes_on_the_results": {"notes": ["The highest energy at which K 3p holds most of the states is −11.38 eV, and the next band begins 3.50 eV above that.", "The rest of the states lies in shells that aren't named, such as most elements' outer s, or in no orbital, as between the atoms. At the conduction-band bottom it is so large that the named shells are a poor description. Most metals' empty p shells aren't projected on, so their neighbours' counts and shares take in part of that weight.", "The remaining notes are on the crystal's structure and ground state.", "The crystal lies 15 meV per atom above another structure of this formula, one built by analogy with a form of K₂CoO₃, in space group Cmce."]}, "run_times": {"this_property": ["Our DFT code, r²SCAN single point with density of states (12 atoms, 5×5×5 k-mesh, 1,100-point k-mesh for the density of states): 32 s on 16 vCPUs (Intel Xeon)."]}}